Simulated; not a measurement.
{"formula": "Ta9NbO25", "space_group": "I-4", "property": "relaxed structure and formation energy", "method": {"name": "r²SCAN", "program": "dft", "known_error": "On oxides and halides in our tests, it missed measured formation enthalpies by 0.07 eV per atom and volumes by 1% on average. Its competing phases and elements may have used any of our builds. Put on one zero, their energies agreed within 0.13 meV per atom in nine of ten, but about one magnetic run in fifty ended in another state."}, "notes": ["A learned potential took the relaxation's first steps, and DFT finished it. No distortion of lower symmetry was looked for, except any that an order of spins or orbitals brings, so the crystal may be unstable against one.", "The values with spin–orbit coupling rest on a further run, with no atom moved. All the others leave it out.", "The hull is built from a list of measured and predicted phases of these elements, in the same method. Most of those were relaxed by a learned potential and then loosely by DFT, which in a few left the potential's cell as it was.", "In our tests the cohesive energies of 22 transition metals missed by 0.4 eV per atom on average, and a compound carries its elements' errors in proportion.", "A label such as Ta1 counts that element's sites, in the structure's order.", "The formation energy is relative to bcc Ta, bcc Nb and O₂ molecules.", "Our list of phases has no other structure of this formula, so none was compared.", "In a wide-gap oxide of Ti, V, Nb, Ta, Mo or W, the gap in r²SCAN is typically 0 to 15% below the measured edge of absorption, by our tests."], "values": {"formation_energy_eV_per_atom": -3.072, "energy_above_hull_meV_per_atom": 0, "cohesive_energy_eV_per_atom": 7.33, "band_gap_eV": 3.37, "gap_is_direct": false, "least_direct_gap_eV": 3.44, "density_g_per_cm3": 7.35, "volume_Å3_per_atom": 13.69, "magnetic_order": "none", "formation_energy_with_spin_orbit_eV_per_atom": -3.068, "band_gap_with_spin_orbit_eV": 3.34, "least_direct_gap_with_spin_orbit_eV": 3.4, "dimensions_of_bonding": 3, "is_polar": false, "nearest_neighbours_Å": {"Ta–O": 1.83, "Nb–O": 1.84}, "neighbours": {"Ta1": "6 O (2 at 1.91 and 4 at 2.00 Å) [TaO₆ octahedron]", "Ta2 and Ta3": "6 O (5 at 1.83 to 2.02 and 1 at 2.27 to 2.28 Å) [TaO₆ octahedron, uneven bonds, angles 74 to 107°]", "Nb": "4 O at 1.84 Å [NbO₄ tetrahedron, angles 107 to 115°]", "O1, O2, O3 and O7": "2 Ta at 1.83 to 2.02 Å (173 to 180° apart)", "O4": "1 Nb at 1.84 Å and 1 Ta at 2.01 Å (Nb–O–Ta 135°)", "O5 and O6": "3 Ta (2 at 1.98 to 2.00 and 1 at 2.27 to 2.28 Å, the nearest two 148 to 149° apart)"}, "shortest_distances_of_other_pairs_Å": {"Ta–Ta": 3.39, "Ta–Nb": 3.57, "Nb–Nb": 3.82}, "lowest_mixture_of_other_formulas": [{"formula": "Ta2O5", "space_group": "C2/c", "share_of_atoms": 0.9, "formation_energy_eV_per_atom": -3.09, "structure_is_by_analogy": true}, {"formula": "Nb2O5", "space_group": "C2/c", "share_of_atoms": 0.1, "formation_energy_eV_per_atom": -2.889, "structure_is_from": "the Materials Project"}], "energy_above_that_mixture_meV_per_atom": -2}, "structure": {"cell": {"a": 15.835, "c": 3.821}, "sites": [["Ta", "2a", 0, 0, 0], ["Ta", "8g", 0.1008, 0.22, 0.0051], ["Ta", "8g", 0.1207, 0.6795, 0.9912], ["Nb", "2c", 0, 0.5, 0.25], ["O", "2b", 0, 0, 0.5], ["O", "8g", 0.0129, 0.7217, 0.9999], ["O", "8g", 0.0507, 0.1157, 0.0031], ["O", "8g", 0.0598, 0.4221, 0.5085], ["O", "8g", 0.1124, 0.2517, 0.5048], ["O", "8g", 0.1497, 0.6606, 0.4936], ["O", "8g", 0.177, 0.7859, 0.9957]], "relaxed_in": "r²SCAN", "before_relaxation": {"source": "a guess, made by putting other elements into another crystal's structure, and relaxing or resizing it with learned potentials", "space_group": "I-4", "cell": {"a": 15.831, "c": 3.822}, "sites": [["Ta", "2a", 0, 0, 0], ["Ta", "8g", 0.1012, 0.2201, 0.0026], ["Ta", "8g", 0.1207, 0.6793, 0.992], ["Nb", "2c", 0, 0.5, 0.25], ["O", "2b", 0, 0, 0.5], ["O", "8g", 0.0131, 0.7224, 0.9985], ["O", "8g", 0.0521, 0.1152, 0.0018], ["O", "8g", 0.0597, 0.4218, 0.5073], ["O", "8g", 0.1119, 0.2517, 0.5023], ["O", "8g", 0.1497, 0.6604, 0.4954], ["O", "8g", 0.1783, 0.7851, 0.9993]]}}, "notes_on_the_results": {"notes": ["Through its 6 O, Ta1 shares corners with 6 Ta (Ta–O–Ta 178 to 180°). Through its 6 O, Ta2 shares edges with 2 Ta, and corners with 5 Ta (Ta–O–Ta 149 to 178°). Through its 6 O, Ta3 shares edges with 2 Ta, and corners with 4 Ta (Ta–O–Ta 148 to 174°) and 1 Nb. Through its 4 O, Nb shares corners with 4 Ta.", "The relaxed crystal is itself among the listed phases, one built by analogy with a form of Ta₉VO₂₅.", "No moments survive from a start with parallel spins.", "The band gap is indirect, from the zone-boundary point k = (0.5, 0.5, 0.5) to the zone-boundary point k = (0.5, 0.5, 0). The least direct gap lies at the zone-boundary point k = (0.5, 0.5, 0). Here k is in the reciprocal axes of the conventional cell."]}, "run_times": {"relaxation_and_ground_state": ["The learned potential PET-MAD, first guess at the structure, which DFT may not use (35 atoms): 17 s on 4 vCPUs (AMD EPYC).", "r²SCAN single point, 2 runs (35 atoms): 15 s (24 k-points, spin-polarised) and 16 s (80 k-points) on 16 vCPUs (AMD EPYC).", "r²SCAN single point (35 atoms, 12 k-points): 18 s on 4 vCPUs (AMD EPYC).", "r²SCAN relaxation (35 atoms, 24 k-points, 8 steps): 21 s on 16 vCPUs (AMD EPYC).", "r²SCAN single point with band energies, 2 runs (35 atoms, 24 k-points): 22 s (bands at 37 k-points) and 25 s (bands at 48 k-points) on 16 vCPUs (AMD EPYC).", "r²SCAN+SOC single point with band energies (35 atoms, 12 k-points, bands at 10 k-points): 35 s on 16 vCPUs (AMD EPYC).", "Together these used 38 vCPU-minutes."]}}